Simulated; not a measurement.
{"formula": "Zr2Cu2Si2AsP", "space_group": "P4mm", "property": "Bader charges", "method": {"name": "r²SCAN, with Bader's analysis of the density", "program": "our DFT code", "known_error": "In our tests on over 100 crystals, our DFT code's and VASP's mean charges of an element differed by 0.01 e in the median, and by about 0.3 e at most, in perchlorates, where our DFT code's match a calculation with all the electrons."}, "notes": ["Sites are numbered by element in the order of the structure's list, and are given only where an element's atoms differ by 0.05 e or more.", "A Bader charge is not an oxidation state: in a salt it's usually smaller, and in an alloy it also counts how the atoms share the space.", "Our own script averages the atoms' charges, and gives any maximum of the density on a bond between two like atoms of a non-metal or metalloid to those atoms.", "Electrons between the atoms, as in an electride, count as an atom's unless the density has a maximum there."], "values": {"mean_charges_e": {"Zr": 1.61, "Cu": 0.15, "Si": -0.61, "As": -1.1, "P": -1.19}, "charges_of_unlike_sites_e": {"Zr1": 1.64, "Zr2": 1.59}, "mean_basin_volumes_Å3": {"Zr": 13.6, "Cu": 11.7, "Si": 18.1, "As": 20.3, "P": 18.6}}, "structure": {"cell": {"a": 3.614, "c": 9.618}, "sites": [["Zr", "1a", 0, 0, 0], ["Zr", "1b", 0.5, 0.5, 0.4495], ["Cu", "2c", 0.5, 0, 0.7365], ["Si", "2c", 0.5, 0, 0.2252], ["As", "1a", 0, 0, 0.555], ["P", "1b", 0.5, 0.5, 0.8995]], "relaxed_in": "r²SCAN", "starting_structure": "a calculated one from the Open Quantum Materials Database"}, "ground_state": {"method": "r²SCAN", "program": "our DFT code", "energy_above_hull_meV_per_atom": 45, "magnetic_order": "none"}, "run_times": {"this_property": ["Our DFT code, r²SCAN single point with Bader charges (8 atoms, 726 k-points): 36 s on 4 vCPUs (AMD EPYC)."]}}